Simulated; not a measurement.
{"formula": "Au3Cd5", "space_group": "I4/mcm", "property": "electric field gradients and quadrupole couplings", "method": {"name": "r²SCAN", "program": "dft", "known_error": "These runs use's own PAW data, which differ from the ground state's."}, "notes": ["The gradients are for atoms at rest. Vzz is the tensor's principal value of largest size. A coupling is the size of eQVzz/h, for the isotope's tabulated quadrupole moment Q (Stone, IAEA, INDC(NDS)-0833, 2021). A site's number counts its element's sites in the structure's order.", "Spin–orbit coupling is left out, which can move the gradients at and beside Au. In our tests it moved some heavy elements' by next to nothing, and Bi's in Bi₂Se₃ by over half."], "values": {"sites": {"Au1": {"Vzz_1e21_V_per_m2": -29.9, "asymmetry": 0.0, "Vzz_axis": "along c (towards a neighbouring Au)", "isotope": "197Au", "quadrupole_coupling_size_MHz": 396, "highest_NQR_line_MHz": 198}, "Au2": {"Vzz_1e21_V_per_m2": -10.2, "asymmetry": 0.37, "Vzz_axis": "at right angles to c", "isotope": "197Au", "quadrupole_coupling_size_MHz": 135, "highest_NQR_line_MHz": 69.0}, "Cd1": {"Vzz_1e21_V_per_m2": -6.17, "asymmetry": 0.0}, "Cd2": {"Vzz_1e21_V_per_m2": -5.75, "asymmetry": 0.48}}}, "structure": {"cell": {"a": 10.8, "c": 5.428}, "sites": [["Au", "4a", 0, 0, 0.25], ["Au", "8h", 0.165, 0.665, 0], ["Cd", "4b", 0, 0.5, 0.25], ["Cd", "16k", 0.0797, 0.2247, 0]], "relaxed_in": "r²SCAN", "starting_structure": "a measured one from the Crystallography Open Database"}, "ground_state": {"method": "r²SCAN", "program": "dft", "energy_above_hull_meV_per_atom": 0, "magnetic_order": "none"}, "notes_on_the_results": {"notes": ["By Löwdin's projections in the DFT code, Au1's d orbitals hold 9.79 electrons, and dxy + dx²−y² − (dxz + dyz)/2 − dz² is +0.04, with z along the axis of Vzz; Au2's d orbitals hold 9.82 electrons, and dxy + dx²−y² − (dxz + dyz)/2 − dz² is +0.02, with z along the axis of Vzz. These counts move charge from anions to cations, so they compare only between sites with like neighbours, and to about 0.03 electron. A positive imbalance makes Vzz more positive, but uneven p orbitals, which aren't counted, often outweigh it.", "The gradient at Au1 and Au2 is less sure than the known error says. Those of linear gold(I) were 11 to 38% too small, and those of square-planar gold(III) up to 1.9 mm/s off, most of all where the measured one is near zero.", "At Cd1 and Cd2, a coarser mesh of k-points may change the gradient by up to a quarter, or by 0.04 × 10²¹ V/m² where it is small."]}, "run_times": {"this_property": ["r²SCAN single point with electric field gradients (16 atoms, 648 k-points): 94 s on 4 vCPUs (Intel Xeon).", "r²SCAN single point with electric field gradients on a coarser k-mesh as a check (16 atoms, 320 k-points): 75 s on 4 vCPUs (Intel Xeon).", "r²SCAN single point (16 atoms, 320 k-points): 76 s on 4 vCPUs (AMD EPYC).", "Together these used 16 vCPU-minutes."]}}